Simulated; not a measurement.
{"formula": "Y2MnRh4P3", "space_group": "P-4m2", "property": "magnetic moments under pressure", "method": {"name": "r²SCAN, from cells of slightly less and more volume with the shape and atoms relaxed, at 0 K", "program": "dft", "known_error": "In our tests of r²SCAN on three strongly magnetic metals, the net moment's fall with pressure was within 12% of the measured one in two of them, but three times too small in YFe₂, and in 29 crystals whose d ln m/d ln V was 1 or more, another meta-GGA found no magnetic order in half, and typically differed by a factor of two in the rest."}, "notes": ["The remaining notes are on the crystal's structure and ground state.", "r²SCAN can give a metal moments that are too large, or that the real one lacks, and can choose the wrong order."], "structure": {"cell": {"a": 4.013, "c": 9.968}, "sites": [["Y", "2g", 0, 0.5, 0.2542], ["Mn", "1a", 0, 0, 0], ["Rh", "1c", 0.5, 0.5, 0.5], ["Rh", "1d", 0, 0, 0.5], ["Rh", "2g", 0, 0.5, 0.8655], ["P", "1b", 0.5, 0.5, 0], ["P", "2g", 0, 0.5, 0.6373]], "relaxed_in": "r²SCAN", "starting_structure": "a calculated one from the Alexandria database"}, "values": {"log_moment_slope_with_log_volume": 0.81, "hydrostatic_bulk_modulus_GPa": 168}, "ground_state": {"method": "r²SCAN", "program": "dft", "energy_above_hull_meV_per_atom": 44, "magnetic_order": "antiferromagnetic"}, "notes_on_the_results": {"notes": ["With 2% less and more volume (steps of 0.02 in ln V), and the shape and atoms relaxed, in the same magnetic order, the pressure changes by +3.51 and −3.20 GPa, which is a bulk modulus of 168 GPa. Each 1% of volume changes a by 0.34% and c by 0.32%.", "The integral of the spin density's size, which is 0.44 μB per atom, changes by −1.65% when squeezed and by +1.60% when stretched, so d ln m/d ln V is 0.81."]}, "run_times": {"this_property": ["r²SCAN relaxation in a fixed cell, 5 runs (20 atoms, 294 k-points, spin-polarised): from 44 s (2 steps) to 2.9 min (5 steps) on 16 vCPUs (Intel Xeon), summing to 7.9 min."]}}